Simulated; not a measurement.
{"formula": "Al8SbAs7", "space_group": "F-43m", "property": "point defect", "of": {"defect": "interstitial Sb"}, "method": {"name": "HSE06 supercell at one k-point, with the atoms relaxed from where r²SCAN left them after a search in PBEsol, and corrected for its size, with r²SCAN's changes of energy in a larger supercell of 128 atoms", "program": "VASP 6.6.1, with our DFT code for the band gap and the permittivities, and pydefect 0.10.1 for the correction", "known_error": "This sort of defect wasn't checked systematically, but donors' levels deeper than 0.1 eV were 0.3 eV from measured ones on average, and anion vacancies' 0.5 eV; those tests had no larger supercell and no relaxation in the hybrid."}, "notes": ["The remaining notes are on the crystal's structure and ground state.", "The gap in r²SCAN is typically 20 to 30% too narrow, by our tests.", "With spin–orbit coupling a gap in r²SCAN is usually too narrow, so it needn't be nearer the real one than the gap without."], "caution": "Some of these results are doubtful; see the notes after them.", "values": {"host_band_gap_eV": 1.69, "stable_charges": [3, 1, 0, -1], "transition_levels": [{"charges": "+3/+1", "above_valence_band_eV": 0.11, "below_conduction_band_eV": 1.58}, {"charges": "+1/0", "above_valence_band_eV": 1.25, "below_conduction_band_eV": 0.45}, {"charges": "0/-1", "above_valence_band_eV": 1.32, "below_conduction_band_eV": 0.38}], "capture_of_a_carrier": {"charge_before": 0, "captures": "hole", "zero_phonon_line_eV": 1.25, "relaxation_energy_eV": 0.51, "mean_phonon_energy_meV": 20, "huang_rhys_factor": 25.4, "classical_barrier_to_nonradiative_capture_eV": 0.27, "emission_peak_if_radiative_eV": 0.74, "emission_width_at_300_K_eV": 0.39}}, "structure": {"cell": {"a": 11.485}, "sites": [["Al", "16e", 0.13, 0.13, 0.13], ["Al", "16e", 0.6246, 0.6246, 0.6246], ["Sb", "4a", 0, 0, 0], ["As", "4b", 0.5, 0.5, 0.5], ["As", "24g", 0.5004, 0.25, 0.25]], "relaxed_in": "r²SCAN", "starting_structure": "an ordered model of a disordered alloy, made by putting other elements into a structure from the Materials Project or the Crystallography Open Database and relaxing it with the learned potential PET-OMat"}, "ground_state": {"method": "r²SCAN", "program": "our DFT code", "energy_above_hull_meV_per_atom": 20, "magnetic_order": "none"}, "notes_on_the_results": {"notes": ["Charges from +3 to −3 were calculated, in a supercell of 64 atoms whose images lie 11.5 Å apart. There, at one mean-value k-point, away from Γ, VASP relaxed 66 defect structures with PBEsol, and then, with r²SCAN, the best at each charge that the defect held. A relaxation stops, often at its first step in the second functional, once it is predicted to gain under 4 meV more in the first or 8 meV in the second, and that gain is counted. One that runs out of steps may have up to 50 meV left. The size correction (after Kumagai and Oba) uses a static permittivity of 10.5.", "VASP then relaxed the perfect cell and seven of the defect's structures in HSE06, on the same lattice. The perfect cell's atoms moved by up to 0.01 Å, which gained 0.01 eV, and the defect's structures were given the same moves beforehand. The valence-band top is the perfect cell's highest level, moved by r²SCAN's step from its k-point to the true top. The gap of 1.69 eV is HSE06's by our DFT code on r²SCAN's structure, plus the 0.04 eV by which relaxing widened it at the cell's k-point. These values leave out spin–orbit coupling, which narrows the ground state's gap by 0.12 eV.", "With r²SCAN, VASP also relaxed the states that are stable or nearly so in a larger supercell, of 128 atoms whose images lie 16.2 Å apart, and corrected them likewise. That changed their energies by −0.05 eV at +3, −0.03 eV at +2, 0.00 eV at +1, +0.10 eV at 0 and +0.21 eV at −1. HSE06 wasn't run in that cell, and its energies at those charges are given the same changes.", "As the Fermi level rises through the gap, the defect's charge goes from +3 to +1, then 0, then −1. (+3/+1) lies 0.11 eV above the valence-band top and 1.58 eV below the conduction-band bottom. It takes more than one electron at once (negative U), and there the charge +2 lies 0.23 eV higher. (+1/0) lies 1.25 eV above the valence-band top and 0.45 eV below the conduction-band bottom. (0/−1) lies 1.32 eV above the valence-band top and 0.38 eV below the conduction-band bottom.", "Counting from the valence-band top, the study from r²SCAN's energies, in HSE06's gap of 1.65 eV on r²SCAN's structure, has (+3/+1) at 0.15 eV; (+1/0) at 1.04 eV; (0/−1) unsettled at 1.45 eV. That study's energy at a charge of 0 isn't plain r²SCAN's, whose self-interaction tends to spread a carrier. The trapped electron's energy is taken from its orbital, as calculated in the same structure without that carrier. Not all of that study's levels are settled.", "At a charge of −1, it has 3 Al at 2.48 to 2.69 Å and 2 As at 2.62 to 3.00 Å, and one As atom has moved 1.4 Å away from it. At a charge of 0, with one unpaired electron and 61% of the atoms' spin on one As, it has 4 Al at 2.57 to 2.71 Å and 1 As at 2.93 Å, and one As atom has moved 2.7 Å away from it. At a charge of +1, it has 4 Al at 2.62 to 2.92 Å and 1 As at 2.70 Å, and one As atom has moved 2.7 Å away from it. At a charge of +3, it has 4 Al at 2.75 to 2.82 Å, 5 As at 2.86 to 3.06 Å and 1 Sb at 2.87 Å.", "The defect's own relaxation in HSE06 gained 0.02 eV at +3, 0.01 eV at +2, 0.04 eV at +1, 0.01 eV at 0 and 0.01 eV at −1. With self-interaction taken out, the study in r²SCAN traps an electron 0.62 eV from the conduction-band bottom, at a charge of 0. Methods can differ by half an eV or more on such a carrier, even on one structure.", "At a charge of 0 the defect can capture a hole from the valence-band top, which frees 1.25 eV. The atoms then move, by 5.7 amu^½ Å in mass-weighted distance, and give 0.51 eV to phonons, so the emission peaks at 0.74 eV. Of that relaxation, 0.04 eV is the correction for the cell's size, mostly for the ions' polarisation beyond it. The motion and its forces are only those within the cell. By the forces that set off that motion, the phonons' mean energy is 20 meV, and so the Huang–Rhys factor is 25. That makes the band 0.24 eV wide at half its height in the cold, and 0.39 eV at 300 K. The two states' parabolas cross 0.27 eV up, which is the classical barrier to capture without light. Any error in HSE06's gap passes into these energies. Stiff modes rule the phonons' mean energy, so the Huang–Rhys factor is a lower bound. In our one test, HSE06 put the emission of C in GaN 0.6 eV too low.", "That near the valence-band top, and at so high a charge, (+3/+1) may not lie in the gap at all, given the error of the correction for the cell's size.", "These further numbers aren't settled. A state at a charge of −3 isn't counted, since a carrier is held only weakly or loosely, and a distortion that wasn't calculated might trap it. If it is counted, then by HSE06's own states, at +3, +2, +1, 0, −1 and −3, the uncounted state at a charge of −3 misses being stable by 1.15 eV.", "Each charge's spin was chosen in PBEsol, at a k-point that splits degenerate levels, so a higher one may be the true one. Only its likeliest places were calculated, so a lower one may have been missed. At a charge of 0 and +1 it has pushed one As so far that it may have taken that atom's site, and left that atom as the interstitial. The two may then cost less apart. Only the nearest neighbours are listed, so longer bonds may be left out.", "The charge 0 is stable by only 0.04 eV, which is within this method's error, so it may not be stable at all."]}, "run_times": {"this_property": ["Our DFT code, r²SCAN single point (16 atoms, 3×3×3 k-mesh): 7 s on 4 vCPUs (AMD EPYC).", "Our DFT code, HSE06 single point (16 atoms, 4×4×4 k-mesh): 30 s on 16 vCPUs (AMD EPYC).", "Our DFT code, r²SCAN single point with band energies (16 atoms, 4×4×4 k-mesh, bands at 4 k-points): 11 s on 4 vCPUs (AMD EPYC).", "Our DFT code, r²SCAN DFPT Γ-point phonons, permittivity and Born charges with their ground state (16 atoms, 4×4×4 k-mesh, 4×4×4 k-mesh for the density and further k-points of its own for the field's response): 36 s on 16 vCPUs (AMD EPYC).", "pydefect, finite-size charge corrections, 86 runs: 2 to 4 s each on 4 vCPUs, summing to 3.1 min.", "Its runs, timed or not, include those on the perfect crystal, and the semilocal search for the defect's structures."]}}